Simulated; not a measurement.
{"formula": "Nb5Mo4Rh", "space_group": "P4/mmm", "property": "plasma frequency and Fermi velocity", "method": {"name": "r²SCAN", "program": "The DFT code and BoltzTraP2 26.3.1", "known_error": "In our tests on 28 metals, its plasma frequencies missed the measured ones by 13% in the median and were mostly too high, most of all in the magnets Fe and FeSn, at 1.7 and 2.6 times the measured."}, "notes": ["BoltzTraP2 interpolated the bands from 1965 irreducible k-points. The sums over the Fermi surface are at 300 K, without spin–orbit coupling. The plasma frequency is Drude's, unscreened. All electrons are taken to have one mean free path λ, which isn't calculated. Correlations that make electrons heavier are left out."], "values": {"plasma_frequency_eV": 4.87, "rms_fermi_velocity_1e5_m_per_s": 5.23, "resistivity_times_mean_free_path_1e-16_ohm_m2": 11.9, "lowest_plasma_frequency_eV": 4.0, "highest_plasma_frequency_eV": 5.25, "resistivity_times_mean_free_path_along_best_axis_1e-16_ohm_m2": 10.2, "resistivity_times_mean_free_path_along_worst_axis_1e-16_ohm_m2": 18.0}, "structure": {"cell": {"a": 3.219, "c": 15.997}, "sites": [["Nb", "1a", 0, 0, 0], ["Nb", "2g", 0, 0, 0.2017], ["Nb", "2g", 0, 0, 0.399], ["Mo", "2h", 0.5, 0.5, 0.1003], ["Mo", "2h", 0.5, 0.5, 0.3033], ["Rh", "1d", 0.5, 0.5, 0.5]], "relaxed_in": "r²SCAN", "starting_structure": "a calculated one from the Alexandria database"}, "ground_state": {"method": "r²SCAN", "program": "dft", "energy_above_hull_meV_per_atom": 28, "magnetic_order": "none"}, "notes_on_the_results": {"notes": ["The plasma frequency is 5.25 eV in the ab plane and 4.00 along c, with a root mean square of 4.87. On their own k-mesh, these sums have 0.55 states per eV and atom at the Fermi level.", "The resistivity times λ is 10.2 × 10⁻¹⁶ Ω m² in the ab plane and 18.0 along c, with a harmonic mean of 11.9."]}, "run_times": {"this_property": ["r²SCAN single point with band energies (10 atoms, 288 k-points, bands at 56 k-points): 23 s on 4 vCPUs (Intel Xeon).", "r²SCAN single point with band energies, 9 runs (10 atoms, 288 k-points): from 9 s to 36 s (both of those: bands at 320 k-points) on 16 vCPUs, summing to 3.4 min.", "BoltzTraP2, band interpolation and Boltzmann transport, 5 runs (10 atoms, 11 bands): from 6 s (56 irreducible k-points) to 36 s (1,965 irreducible k-points) on 4 vCPUs (AMD EPYC), summing to 70 s.", "Together these used 60 vCPU-minutes."]}}